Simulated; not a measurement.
{"formula": "Li5Mg7", "space_group": "C2/m", "property": "plasma frequency and Fermi velocity", "method": {"name": "r²SCAN", "program": "The DFT code and BoltzTraP2 26.3.1", "known_error": "In our tests on 28 metals, its plasma frequencies missed the measured ones by 13% in the median and were mostly too high, most of all in the magnets Fe and FeSn, at 1.7 and 2.6 times the measured."}, "notes": ["BoltzTraP2 interpolated the bands from 14190 irreducible k-points. The sums over the Fermi surface are at 300 K, without spin–orbit coupling. The plasma frequency is Drude's, unscreened. All electrons are taken to have one mean free path λ, which isn't calculated. Correlations that make electrons heavier are left out."], "structure": {"cell": {"a": 10.488, "b": 4.899, "c": 10.38, "beta": 109.96}, "sites": [["Li", "2a", 0, 0, 0], ["Li", "4i", 0.1681, 0, 0.4864], ["Li", "4i", 0.247, 0, 0.2431], ["Mg", "2d", 0, 0.5, 0.5], ["Mg", "4i", 0.0888, 0, 0.7469], ["Mg", "4i", 0.3416, 0, 0.008], ["Mg", "4i", 0.4029, 0, 0.7413]], "relaxed_in": "r²SCAN", "starting_structure": "a calculated one from the Alexandria database"}, "values": {"plasma_frequency_eV": 5.7, "rms_fermi_velocity_1e5_m_per_s": 8.89, "resistivity_times_mean_free_path_1e-16_ohm_m2": 14.2, "lowest_plasma_frequency_eV": 5.32, "highest_plasma_frequency_eV": 5.96, "resistivity_times_mean_free_path_along_best_axis_1e-16_ohm_m2": 12.7, "resistivity_times_mean_free_path_along_worst_axis_1e-16_ohm_m2": 16.0}, "ground_state": {"method": "r²SCAN", "program": "dft", "energy_above_hull_meV_per_atom": 7, "magnetic_order": "none"}, "notes_on_the_results": {"notes": ["The plasma frequency is 5.96 eV along b, 5.79 normal to the ab plane and 5.32 along a, with a root mean square of 5.70. On their own k-mesh, these sums have 0.33 states per eV and atom at the Fermi level.", "The resistivity times λ is 12.7 × 10⁻¹⁶ Ω m² along b, 14.4 at 3° from the normal to the ab plane and 16.0 at 3° from a, with a harmonic mean of 14.2."]}, "run_times": {"this_property": ["r²SCAN single point with band energies, 17 runs (12 atoms, 192 k-points): from 11 s (bands at 320 k-points) to 2.1 min (bands at 2,418 k-points) on 16 vCPUs (Intel Xeon), summing to 13 min.", "BoltzTraP2, band interpolation and Boltzmann transport, 4 runs (12 atoms, 7 bands): from 8 s (82 irreducible k-points) to 19 s (1,713 irreducible k-points) on 4 vCPUs (Intel Xeon), summing to 49 s.", "BoltzTraP2, band interpolation and Boltzmann transport, 2 runs (12 atoms, 7 bands): 58 s (4,836 irreducible k-points) and 11 min (14,190 irreducible k-points) on 32 vCPUs.", "Together these used 9.8 vCPU-hours."]}}